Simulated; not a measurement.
{"formula": "Rb4Y3ScS8", "space_group": "R-3m", "property": "spin–orbit splittings at the band edges", "method": {"name": "r²SCAN with spin–orbit coupling", "program": "dft", "known_error": "In our tests on 11 semiconductors with no atom heavier than tellurium, r²SCAN's split-off energies were typically 5% under the measured ones (in Carrier and Wei, arXiv:cond-mat/0403409), while its gaps are usually too narrow, and its spin splittings have had only one test against measurement (Sakano et al., arXiv:1205.3005)."}, "notes": ["The bands, and so the gap, were made self-consistent with spin–orbit coupling, with no atom moved.", "The crystal has an inversion, which with time reversal keeps every level twofold, so no band's spins are split.", "The remaining notes are on the crystal's structure and ground state.", "The gap in r²SCAN+rVV10 is typically 20 to 30% too narrow, by our tests."], "values": {"r²SCAN_gap_without_the_coupling_eV": 2.45, "r²SCAN_gap_with_the_coupling_eV": 2.42, "valence_top_at": "Γ", "conduction_bottom_at": "Γ", "valence_spin_splitting_meV": 0, "valence_spin_splitting_coefficient_α_eV_Å": 0, "conduction_spin_splitting_meV": 0, "conduction_spin_splitting_coefficient_α_eV_Å": 0}, "structure": {"cell": {"a": 7.988, "c": 22.795}, "sites": [["Rb", "3a", 0, 0, 0], ["Rb", "9e", 0.5, 0, 0], ["Y", "9d", 0.5, 0, 0.5], ["Sc", "3b", 0, 0, 0.5], ["S", "6c", 0, 0, 0.2318], ["S", "18h", 0.1611, 0.8389, 0.5634]], "relaxed_in": "r²SCAN+rVV10", "starting_structure": "a calculated one from the Alexandria database"}, "ground_state": {"method": "r²SCAN+rVV10", "program": "dft", "energy_above_hull_meV_per_atom": 9, "magnetic_order": "none"}, "notes_on_the_results": {"notes": ["Without the coupling, the valence edge at Γ has three levels within 264 meV. With it, the second pair of levels there lies 63 meV lower than the first, and the third 310 meV lower. The closest fit to one threefold level has a split-off energy of 108 meV. That doesn't count as a value, since unrelated levels can fit an energy so far under their spread by chance.", "Without the coupling, the conduction edge at Γ has three levels within 63 meV. With it, the second pair of levels there lies 62 meV higher than the first, and the third 64 meV higher. The closest fit to one threefold level has a split-off energy of 2.5 meV. That doesn't count as a value, since unrelated levels can fit so small an energy by chance."]}, "run_times": {"this_property": ["r²SCAN single point, 2 runs (16 atoms): 5 s (25 k-points) and 13 s (100 k-points) on 4 vCPUs (AMD EPYC).", "r²SCAN single point with band energies (16 atoms, 25 k-points, bands at 38 k-points): 7 s on 16 vCPUs (AMD EPYC).", "r²SCAN single point with band energies (16 atoms, 25 k-points, bands at 3 k-points): 6 s on 4 vCPUs (AMD EPYC).", "r²SCAN+SOC single point with band energies (16 atoms, 25 k-points, with a search for the band edges over many further k-points): 13 s on 16 vCPUs (AMD EPYC).", "Together these used 6.9 vCPU-minutes."]}}